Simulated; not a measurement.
{"formula": "Tl2PtAs2S6", "space_group": "P-3", "property": "spin–orbit splittings at the band edges", "method": {"name": "r²SCAN with spin–orbit coupling", "program": "dft", "known_error": "In our tests on 11 semiconductors with no atom heavier than tellurium, r²SCAN's split-off energies were typically 5% under the measured ones (in Carrier and Wei, arXiv:cond-mat/0403409), while its gaps are usually too narrow, and its spin splittings have had only one test against measurement (Sakano et al., arXiv:1205.3005)."}, "notes": ["The bands, and so the gap, were made self-consistent with spin–orbit coupling, with no atom moved.", "The crystal has an inversion, which with time reversal keeps every level twofold, so no band's spins are split.", "Coordinates of k are in the reciprocal axes of the conventional cell.", "The remaining notes are on the crystal's structure and ground state.", "Without spin–orbit coupling, a narrow gap in r²SCAN+rVV10 of a compound of Sb, Te, Hg or Tl can be too wide as well as too narrow."], "structure": {"cell": {"a": 6.491, "c": 7.052}, "sites": [["Tl", "2d", "1/3", "2/3", 0.3935], ["Pt", "1a", 0, 0, 0], ["As", "2d", "1/3", "2/3", 0.9466], ["S", "6g", 0.1164, 0.3244, 0.7844]], "relaxed_in": "r²SCAN+rVV10", "starting_structure": "a calculated one, made by putting other elements into a structure from the Materials Project or the Crystallography Open Database and relaxing it with the learned potential PET-OMat"}, "values": {"r²SCAN_gap_without_the_coupling_eV": 0.92, "r²SCAN_gap_with_the_coupling_eV": 0.94, "valence_top_at": "A", "conduction_bottom_at": "near k = (0.48, −0.44, 0.39)", "valence_spin_splitting_meV": 0, "valence_spin_splitting_coefficient_α_eV_Å": 0, "conduction_spin_splitting_meV": 0, "conduction_spin_splitting_coefficient_α_eV_Å": 0}, "ground_state": {"method": "r²SCAN+rVV10", "program": "dft", "energy_above_hull_meV_per_atom": 11, "magnetic_order": "none"}, "notes_on_the_results": {"notes": ["Without the coupling, neither edge is a threefold level that lies clear of the other bands, so no split-off energy is given."]}, "run_times": {"this_property": ["r²SCAN single point, 2 runs (11 atoms): 11 s (4×4×4 k-mesh) and 14 s (144 k-points) on 4 vCPUs (Intel Xeon).", "r²SCAN single point with band energies (11 atoms, 5×5×5 k-mesh, bands at 104 k-points): 9 s on 16 vCPUs (Intel Xeon).", "r²SCAN single point with band energies, 2 runs (11 atoms, 5×5×5 k-mesh): 11 s (bands at 41 k-points) and 17 s (bands at 30 k-points) on 4 vCPUs.", "r²SCAN+SOC single point with band energies (11 atoms, 72 k-points, with a search for the band edges over many further k-points): 11 s on 16 vCPUs (Intel Xeon).", "Together these used 8.9 vCPU-minutes."]}}